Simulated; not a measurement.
{"formula": "Cd2BeO3", "space_group": "Cmc2_1", "property": "point defect", "of": {"defect": "Al on Be's site"}, "method": {"name": "r²SCAN supercell at one k-point, searched from several starting structures in PBEsol, corrected for its size, and set against HSE06's band edges", "program": "VASP 6.6.1, with our DFT code for the band edges and the permittivity, and pydefect 0.10.1 for the correction"}, "notes": ["Charges from +1 to −1 were calculated, in a supercell of 72 atoms whose images lie 9.9 Å apart. There, at one mean-value k-point, away from Γ, VASP relaxed eight defect structures with PBEsol, and then, with r²SCAN, the best at each charge that the defect held. A relaxation stops, often at its first step in the second functional, once it is predicted to gain under 4 meV more in the first or 8 meV in the second, and that gain is counted. One that runs out of steps may have up to 50 meV left. The size correction (after Kumagai and Oba) uses a static permittivity of 9.6 to 14.1 by axis.", "Only the nearest neighbours are listed, so longer bonds may be left out.", "The remaining notes are on the crystal's structure and ground state.", "The gap of an oxide of Zn, Cd, In or tetravalent Sn in r²SCAN is often half the real one."], "caution": "Some of these results are doubtful; see the notes after them.", "values": {"host_band_gap_eV": 2.15, "stable_charges": [1, 0], "further_charges_may_be_stable": true, "transition_levels": [{"charges": "+1/0", "above_valence_band_eV": 2.12, "below_conduction_band_eV": 0.03, "kind": "shallow donor"}], "formation_energy_with_fermi_level_at_valence_band_top_eV": {"+1": -2.53, "0": -0.41}, "formation_energy_with_fermi_level_in_mid_gap_eV": -1.45, "growth_for_these_energies": {"favours_the_defect": "most", "chemical_potentials_from_elements_at_0_K_eV": {"Al": -4.57, "Be": -3.44}, "in_equilibrium_with": ["the phases into which the crystal would decompose, in its place", "elemental Cd", "solid BeO from the Materials Project", "solid CdO from the Materials Project", "solid BeAl₂O₄ from the Materials Project"]}}, "structure": {"cell": {"a": 10.066, "b": 5.78, "c": 4.972}, "sites": [["Cd", "8b", 0.1554, 0.186, 0], ["Be", "4a", 0, 0.3484, 0.4795], ["O", "4a", 0, 0.4127, 0.1562], ["O", "8b", 0.1367, 0.1936, 0.5453]], "relaxed_in": "r²SCAN", "starting_structure": "a calculated one from the Alexandria database"}, "ground_state": {"method": "r²SCAN", "program": "our DFT code", "energy_above_hull_meV_per_atom": 82, "magnetic_order": "none"}, "notes_on_the_results": {"notes": ["Its formation energy is below zero at every Fermi level, so either the crystal takes up this defect in bulk, or a competing phase that would limit it isn't listed.", "Aligned by the mean electrostatic potential, HSE06's valence-band top lies 0.73 eV below r²SCAN's, and its conduction-band bottom 0.23 eV above r²SCAN's, whose gap is 1.19 eV with the supercell's settings. Unless it is said below, a deep level stays put while those edges move, so its depth changes by that edge's shift.", "The level (+1/0) is shallow: no deeper state of its electron was found by a search that began in PBEsol, and a hydrogen-like model with a calculated band mass of 0.26 free-electron masses binds it by roughly 0.03 eV.", "At a charge of +1, it has 4 O at 1.75 Å, where Be had 4 O at 1.64 to 1.67 Å.", "These energies put the crystal 82 meV per atom above its competing phases of other formulas, so it is taken as level with them, which narrows the chemical potentials' range or fixes them.", "At a charge of −1 the extra electrons spread widely from each of the search's usual starting structures that settled in PBEsol, whose conduction band lies too low. So three distorted starting structures were relaxed again at a k-point where that band lies 1.07 eV higher. None gave a settled structure with those electrons localised in the gap. A DX centre isn't ruled out.", "O₂ is taken as no richer than at 1000 K and 1 bar, and all else is at 0 K. No growth is in equilibrium with so unstable a crystal. Its own atoms' chemical potentials are on average 0.08 eV higher than those that are used, and one element's may be many times that, which would shift the formation energies, but not the levels."], "on_the_method": {"known_error": "Twenty donors' levels were 0.15 eV from measured ones on average, but the seven deeper than 0.1 eV were 0.4 off and the worst 1.4; formation energies were 0.5 eV off for Schottky and Frenkel pairs, nearly all in halides, and a like calculation of neutral oxygen vacancies was 0.8 eV off."}}, "run_times": {"this_property": ["Our DFT code, r²SCAN single point (12 atoms, 72 k-points): 12 s on 4 vCPUs (Intel Xeon Platinum 8259CL).", "Our DFT code, HSE06 single point with band energies (12 atoms, 150 k-points, bands at 3 k-points): 47 s on 16 vCPUs (AMD EPYC).", "Our DFT code, r²SCAN single point with band energies (12 atoms, 150 k-points, bands at 4 k-points): 7 s on 4 vCPUs (AMD EPYC 9R45).", "Our DFT code, r²SCAN DFPT Γ-point phonons, permittivity and Born charges with their ground state (12 atoms, 160 k-points, further k-points of its own for the field's response): 1.7 min on 16 vCPUs (AMD EPYC).", "pydefect, finite-size charge corrections, 7 runs: 2 to 6 s each on 4 vCPUs (Intel Xeon), summing to 22 s.", "Its runs, timed or not, include those on the perfect crystal, and any on an element, but not those behind its hull of competing phases."]}}